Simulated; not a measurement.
{"formula": "Rb2NiMnBr6", "space_group": "Fm-3m", "property": "magnetic ground state among collinear orders", "method": {"name": "r²SCAN+U+rVV10 (U = 2.4 eV on Ni and 1.7 eV on Mn)", "program": "dft", "known_error": "On oxides and halides with a U in our tests, it told rightly whether a magnet has a net moment or is an antiferromagnet in 158 of 184, missed measured ordered moments by 0.3 μB on average, and gave an order to 10 of 11 that really have none. Its competing phases and elements may have used any of our builds. Put on one zero, their energies agreed within 0.13 meV per atom in nine of ten, but about one magnetic run in fifty ended in another state."}, "notes": ["The moments are spins alone, and a site's is that within a sphere whose radius is about 0.4 of its atom's shortest bond.", "In our tests on five chlorides and bromides, the gap in r²SCAN with a U was up to 1.5 eV too narrow."], "caution": "Some of these results are doubtful; see the notes after them.", "values": {"magnetic_order": "ferrimagnetic", "kind_of_order_is_decided_in_this_method": true, "net_moment_μB_per_formula_unit": 3.0, "magnetisation_T": 0.12, "site_moments_μB": {"Ni": -1.59, "Mn": 4.47}, "list_of_orders": [{"order": "the ground state's order (spins opposed in all of the Mn–Ni pairs at 5.24 Å)", "energy_meV_per_magnetic_atom": -98}, {"order": "spins opposed in 2/3 of the Mn–Ni pairs at 5.24 Å", "energy_meV_per_magnetic_atom": -75}, {"order": "spins opposed in half of the Mn–Ni pairs at 5.24 Å", "energy_meV_per_magnetic_atom": -58}, {"order": "spins opposed in 1/3 of the Mn–Ni pairs at 5.24 Å", "energy_meV_per_magnetic_atom": -42}, {"order": "parallel spins", "energy_meV_per_magnetic_atom": 0}]}, "structure": {"cell": {"a": 10.429}, "sites": [["Rb", "8c", 0.25, 0.25, 0.25], ["Ni", "4a", 0, 0, 0], ["Mn", "4b", 0.5, 0.5, 0.5], ["Br", "24e", 0.2455, 0, 0]], "relaxed_in": "r²SCAN+U+rVV10 (U = 2.4 eV on Ni and 1.7 eV on Mn)", "starting_structure": "a calculated one from the Alexandria database"}, "ground_state": {"method": "r²SCAN+U+rVV10", "program": "dft", "energy_above_hull_meV_per_atom": 36}, "notes_on_the_results": {"notes": ["By their coarse meshes of k-points, the list's energies can be several meV off.", "Spins are opposed in all of the Mn–Ni pairs at 5.21 Å and in none of the Mn–Mn pairs at 7.37 Å. The pairs that Br bridges at over 140° are Mn–Br–Ni at 5.21 Å (180°), all opposed.", "This is the lowest state found from five collinear starts. The list's distances and energies, per Ni or Mn atom, are from rougher runs with fewer k-points, on the structure relaxed from parallel spins. With the two compared states relaxed and with the full k-points, this state lies 102 meV per Ni or Mn atom below parallel spins."]}}